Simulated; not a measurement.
{"property": "formation energy and charge levels of a defect in a 2D semiconductor or insulator", "host": "monolayer ZrS₂ (1T)", "formula": "ZrS2", "defect": "an adatom of Sb", "symbol": "Sb_ad", "series": ["Adatoms on monolayer ZrS₂, with what is put in changing", "Monolayers with Sb as an adatom, with the host changing"], "method": "Plane-wave PAW DFT in our DFT code, on a free-standing monolayer that repeats only in its plane, with no symmetry and no vibrations. r²SCAN+rVV10 made 94 rough relaxations in a cell of 36 sites at one k-point, from different sites, remade bonds, random moves and net spins, and from the lowest neutral shapes among 120 relaxations in the learned potential PET-MAD and in another. r²SCAN+rVV10 relaxed the lowest few at each charge in the main cell of 108 sites at Γ, and HSE06, which has no dispersion here, relaxed the lowest few of those, and each charge's shape at the next. r²SCAN+rVV10 also tried HSE06's lowest. rev-vdW-DF2 relaxed only r²SCAN+rVV10's lowest, or failing that HSE06's. Each of these three functionals has its own lattice, which is held. Forces were brought under 0.025 eV/Å. The charges from −2 to +2 were tried. The screened hybrid is a single point on HSE06's structure. It is r²SCAN with a share of exact exchange that follows the sheet's calculated screening, from 9% at short range to 100% at long range. Spin–orbit coupling is only in the values that name it, which are single points with any moment along the normal. Each listed charge's lowest state in the main cell was tested by our DFT code's search for lower electronic states. A charged cell is corrected to a lone defect by our own form of the dielectric-slab correction (after Komsa and others, Phys. Rev. X 4, 031044), with r²SCAN+rVV10's static polarisabilities and the far atoms' potentials. VASP 6.6.1 repeated r²SCAN+rVV10's structures as single points.", "lab_check_and_known_error": "This kind missed its lab check for levels, sites and ionisation energies, and passed it for the type of doping. The levels were measured by tunnelling in Mo and W dichalcogenides on substrates, while these sheets are free, and are themselves uncertain by 0.1 to 0.35 eV. With spin–orbit shifts added, HSE06's one-electron levels missed 21 measured depths by 0.30 eV on average (14% of the gap, against a mark of 10%), mostly by being shallower, and ordered 87% of clearly different pairs rightly. Its charge transition levels missed 12 by 0.29 eV (15%), the screened hybrid's by 0.27 (14%), and both ordered only 55% rightly. HSE06 had the measured type of doping in 24 of 26 cases, and the site, shape or spin in 10 of 14, some of them measured on thicker crystals, and two hosts' ionisation energies missed by 3% on average. Before doubtful measurements were set aside those were 25 of 29, 10 of 15 and, for three hosts, 6%. No formation energy was checked against a measurement. In r²SCAN+rVV10, and mostly in Mo and W dichalcogenides, a cell about twice as large moved formation energies and levels by 0.02 eV on average (under 1% of the mean energy or gap), though a shallow carrier's can move by 0.2. In that functional VASP repeated 49 formation energies to 0.02 eV on average (0.7% of their mean size), and 99 levels to under 0.01 eV (0.3% of the gap). In 59 cases from across this kind, a search with three times the starts found an HSE06 state that was over 0.1 eV lower (4% of a typical gap) at 10 of 195 charges, by up to 0.85 eV, though at none in a Mo or W dichalcogenide.", "definitions": "A defect counts as named while its guests stay near their sites and no other atom leaves its own by most of a bond. Other defects of the same atoms, such as swaps, weren't searched in full. Charge transition levels are thermodynamic, between the lowest shapes and spins found at each charge, and include the weakly screened energy of charging a sheet in vacuum. Of the band gaps, only the screened hybrid's and G₀W₀'s have that energy too, so a level just beyond another method's edge (a negative depth) can be inside a free sheet's gap. The screened hybrid's depths can be a few tenths of an eV too large, as its gap is mostly wider than G₀W₀'s and lacks spin–orbit coupling. A substrate or a dielectric would narrow the gap, and make donors and acceptors shallower. A carrier spreads over the cell if its mean weight on the outer half of the atoms is over 60% of that on all. A charge that is only such a carrier isn't counted, and a method that doesn't hold a charge has no value for its levels. A defect that is positive at mid-gap acts as a donor, and one that is negative as an acceptor, while a neutral one may still be a deep trap. There two charges are given where a level lies within 0.1 eV, and a neutral defect's spread carrier counts as given up. The screening length is 2π times the in-plane polarisability. One-electron levels are Kohn–Sham eigenvalues above that method's valence band, aligned by the far atoms with no charge correction. They're among the ten bands on either side of the last filled one, less those that spread over the cell. Without spin or spin–orbit coupling each holds two electrons. HSE06's solid reservoirs have r²SCAN+rVV10's cells, which are scaled to its own minimum unless they hold layers, chains or molecules. In a limit that is rich in one of the host's elements, the monolayer sets the other's, and no further compound is considered. A method in which the monolayer is unstable against its elements has no such limits. Heights count from the bent sheet, and nearest atoms are in Å from the defect's middle, with z along the normal. Moments are Hirshfeld's. A small v is a vacancy.", "notes": ["At the charge -2, r²SCAN+rVV10 didn't hold a further electron at the defect.", "The charge +3 wasn't tried, and may be stable too."], "host_values": {"lattice_constants_Å": {"HSE06": [3.678], "r²SCAN+rVV10": [3.678], "rev-vdW-DF2": [3.664]}, "bonds_in_HSE06_Å": {"Zr–S": [2.56]}, "band_gap_eV": {"HSE06": 2.05, "screened hybrid": 2.86, "r²SCAN+rVV10": 1.54, "rev-vdW-DF2": 1.14, "r²SCAN+rVV10 with spin–orbit coupling": 1.49, "G₀W₀ from r²SCAN, on HSE06's structure": 2.77}, "valence_band_from_the_vacuum_eV": {"HSE06": -7.11, "screened hybrid": -7.51, "r²SCAN+rVV10": -6.8, "rev-vdW-DF2": -6.59, "r²SCAN+rVV10 with spin–orbit coupling": -6.76}, "static_screening_length_in_r²SCAN+rVV10_Å": 122.3, "carriers_trapped_by_the_perfect_sheet": {"about": "In the same cells and methods, the sheet with no defect was searched for a pair of holes or of electrons that traps itself, from joined atoms and broken bonds, and in HSE06 for a single carrier, from a few distortions. A positive depth means that they are lower trapped than in the band, and a negative one that the state is metastable. No barrier to trapping was calculated, and none of this was checked against a measurement.", "states": [{"carriers": "two holes", "structure_in_HSE06": "Of the host's atoms, these have drawn together: S–S from 3.68 to 2.08 Å. Of the host's atoms, these have drawn apart: S–Zr from 2.56 to 3.67 Å (×2). The sheet bends by 0.3 Å across the cell.", "transition": "(+2/0)", "above_the_valence_band_eV": {"HSE06": -0.04, "screened hybrid": 0.24, "r²SCAN+rVV10": -0.44}}]}, "formation_energy_eV_per_formula_unit": {"HSE06": -5.29, "r²SCAN+rVV10": -5.19, "rev-vdW-DF2": -4.7}}, "formation_energy_when_neutral_eV": {"from solid Sb (R-3m)": {"HSE06": 1.93, "r²SCAN+rVV10": 1.95, "rev-vdW-DF2": 1.79}}, "energy_released_as_the_free_neutral_atom_joins_the_sheet_eV": {"HSE06": 0.56, "r²SCAN+rVV10": 0.84, "rev-vdW-DF2": 1.14}, "charge_with_the_Fermi_level_at_mid_gap": {"HSE06": "+2 or +1", "screened hybrid": "+2 or +1", "r²SCAN+rVV10": "+1", "rev-vdW-DF2": "+1"}, "charges_stable_within_the_gap": {"HSE06": [2, 1, 0, -1], "screened hybrid": [2, 1, 0, -1]}, "charge_transition_levels": [{"transition": "(+2/+1)", "from_the_vacuum_eV": {"HSE06": -6.15, "screened hybrid": -6.14, "r²SCAN+rVV10": -6.14, "rev-vdW-DF2": -6.31, "r²SCAN+rVV10 with spin–orbit coupling": -6.15, "r²SCAN+rVV10 in VASP": -6.14}, "above_the_valence_band_eV": {"HSE06": 0.96, "screened hybrid": 1.37, "r²SCAN+rVV10": 0.66, "rev-vdW-DF2": 0.29, "r²SCAN+rVV10 with spin–orbit coupling": 0.61}, "below_the_conduction_band_eV": {"HSE06": 1.09, "screened hybrid": 1.49, "r²SCAN+rVV10": 0.88, "rev-vdW-DF2": 0.85, "r²SCAN+rVV10 with spin–orbit coupling": 0.89}}, {"transition": "(+1/0)", "from_the_vacuum_eV": {"HSE06": -5.52, "screened hybrid": -5.6, "r²SCAN+rVV10": -5.57, "rev-vdW-DF2": -5.57, "r²SCAN+rVV10 with spin–orbit coupling": -5.58, "r²SCAN+rVV10 in VASP": -5.58}, "above_the_valence_band_eV": {"HSE06": 1.59, "screened hybrid": 1.9, "r²SCAN+rVV10": 1.23, "rev-vdW-DF2": 1.02, "r²SCAN+rVV10 with spin–orbit coupling": 1.18}, "below_the_conduction_band_eV": {"HSE06": 0.47, "screened hybrid": 0.96, "r²SCAN+rVV10": 0.31, "rev-vdW-DF2": 0.11, "r²SCAN+rVV10 with spin–orbit coupling": 0.32}}, {"transition": "(0/-1)", "from_the_vacuum_eV": {"HSE06": -5.23, "screened hybrid": -5.21, "r²SCAN+rVV10": -5.21, "rev-vdW-DF2": -5.42, "r²SCAN+rVV10 with spin–orbit coupling": -5.21, "r²SCAN+rVV10 in VASP": -5.21}, "above_the_valence_band_eV": {"HSE06": 1.88, "screened hybrid": 2.3, "r²SCAN+rVV10": 1.58, "rev-vdW-DF2": 1.17, "r²SCAN+rVV10 with spin–orbit coupling": 1.55}, "below_the_conduction_band_eV": {"HSE06": 0.17, "screened hybrid": 0.56, "r²SCAN+rVV10": -0.05, "rev-vdW-DF2": -0.03, "r²SCAN+rVV10 with spin–orbit coupling": -0.06}}], "agreement_of_the_methods": "HSE06, r²SCAN+rVV10 and rev-vdW-DF2 agree on the sign of the formation energy from the elements, and span 0.16 eV, or 8% of the largest. HSE06, screened hybrid, r²SCAN+rVV10 and rev-vdW-DF2 agree on its charge at mid-gap, though a level lies close to there. From the vacuum, the 4 functionals' (+2/+1) levels span 0.17 eV, or 8% of HSE06's gap. From the vacuum, the 4 functionals' (+1/0) levels span 0.08 eV, or 4% of HSE06's gap. From the vacuum, the 4 functionals' (0/-1) levels span 0.21 eV, or 10% of HSE06's gap.", "states": [{"charge": 2, "method": "HSE06", "net_spin_μB": 1, "structure": "One Sb lies 1.75 Å beyond the sheet's outer plane of atoms, bridging two atoms, with 2 S at 2.46 Å and 1 Zr at 3.58 Å. The sheet bends by 0.2 Å across the cell.", "largest_moments_μB": ["Sb 0.76"], "Bader_charges_e": ["Sb +1.07"], "one_electron_levels_in_the_gap_eV": {"HSE06": ["0.33: up, filled, 59% on Sb, 34% on S, 7% on Zr", "1.98: down, empty, 45% on Zr, 36% on S, 19% on Sb"], "r²SCAN+rVV10 with spin–orbit coupling": ["0.27: filled", "1.42: empty"]}, "charge_correction_eV": 2.03, "nearest_atoms": ["Sb 0.00 0.00 3.03", "S 0.69 1.61 1.31", "S -1.05 -1.41 1.31", "S 2.53 -1.46 1.22", "Zr 0.82 -0.47 -0.42", "S -2.89 1.67 1.30"]}, {"charge": 1, "method": "HSE06", "net_spin_μB": 0, "structure": "One Sb lies 1.65 Å beyond the sheet's outer plane of atoms, bridging two atoms, with 2 S at 2.48 Å and 1 Zr at 2.95 Å.", "Bader_charges_e": ["Sb +0.74"], "one_electron_levels_in_the_gap_eV": {"HSE06": ["0.70: filled, 41% on Sb, 35% on S, 23% on Zr"], "r²SCAN+rVV10 with spin–orbit coupling": ["0.60 (×2): filled"]}, "charge_correction_eV": 0.55, "nearest_atoms": ["Sb 0.00 0.00 3.16", "S 0.48 1.87 1.61", "S -1.38 -1.35 1.61", "Zr 0.75 -0.43 0.34", "S 2.70 -1.56 1.50"], "next_states_found": [{"higher_by_eV": {"HSE06": 0.15}, "net_spin_μB": 2, "structure": "One Sb lies 2.43 Å beyond the sheet's outer plane of atoms, in line with a site of S along the normal, with 1 S at 2.45 Å."}]}, {"charge": 0, "method": "HSE06", "net_spin_μB": 1, "structure": "One Sb lies 1.86 Å beyond the sheet's outer plane of atoms, with 1 S at 2.43 Å and 1 Zr at 2.98 Å. The sheet bends by 0.2 Å across the cell.", "largest_moments_μB": ["Sb 0.82"], "Bader_charges_e": ["Sb +0.37"], "one_electron_levels_in_the_gap_eV": {"HSE06": ["0.72: up, filled, 40% on Sb, 32% on S, 28% on Zr", "0.82: up, filled, 69% on Sb, 24% on S, 7% on Zr", "0.88: down, filled, 37% on Sb, 32% on Zr, 31% on S"], "r²SCAN+rVV10 with spin–orbit coupling": ["0.54: filled", "0.66: filled", "0.82: filled"]}, "nearest_atoms": ["Sb 0.00 0.00 3.46", "S 1.40 -0.81 1.65", "Zr -0.69 0.40 0.59", "S -0.69 2.74 1.64", "S -2.72 -0.78 1.64"], "next_states_found": [{"higher_by_eV": {"HSE06": 0.23}, "net_spin_μB": 1, "structure": "One Sb lies 1.64 Å beyond the sheet's outer plane of atoms, bridging two atoms, with 2 S at 2.47 Å and 1 Zr at 2.96 Å."}, {"higher_by_eV": {"HSE06": 0.34}, "net_spin_μB": 3, "structure": "One Sb lies 2.42 Å beyond the sheet's outer plane of atoms, in line with a site of S along the normal, with 1 S at 2.44 Å."}]}, {"charge": -1, "method": "HSE06", "net_spin_μB": 0, "structure": "One Sb lies 1.31 Å beyond the sheet's outer plane of atoms, with 1 S at 2.41 Å and 2 Zr at 2.92 and 2.97 Å. The sheet bends by 0.4 Å across the cell.", "Bader_charges_e": ["Sb +0.14"], "one_electron_levels_in_the_gap_eV": {"HSE06": ["0.63: filled, 36% on S, 32% on Sb, 32% on Zr", "0.75: filled, 35% on Sb, 34% on S, 32% on Zr"], "r²SCAN+rVV10 with spin–orbit coupling": ["0.49 (×2): filled", "0.68 (×2): filled"]}, "charge_correction_eV": 0.39, "nearest_atoms": ["Sb 0.00 0.00 3.09", "S -1.77 1.10 1.87", "Zr -1.21 -1.27 0.75", "Zr 0.55 1.76 0.77", "S 0.87 -2.64 1.81", "S 2.78 0.68 1.80", "S 0.48 -0.21 -0.84"]}], "lowest_neutral_shapes_of_the_search": [{"method": "r²SCAN+rVV10, roughly, in the small cell", "above_the_lowest_eV": 0.0, "net_spin_μB": 1, "structure": "One Sb lies 1.85 Å beyond the sheet's outer plane of atoms, with 1 S at 2.42 Å and 1 Zr at 3.00 Å."}, {"method": "r²SCAN+rVV10, roughly, in the small cell", "above_the_lowest_eV": 0.34, "net_spin_μB": 3, "structure": "One Sb lies 2.50 Å beyond the sheet's outer plane of atoms, in line with a site of S along the normal, with 1 S at 2.48 Å."}, {"method": "r²SCAN+rVV10, roughly, in the small cell", "above_the_lowest_eV": 0.4, "net_spin_μB": 1, "structure": "One Sb lies 2.37 Å beyond the sheet's outer plane of atoms, leaning from its nearest atom, with 1 S at 2.43 Å."}, {"method": "r²SCAN+rVV10, roughly, in the small cell", "above_the_lowest_eV": 0.57, "net_spin_μB": 1, "structure": "One Sb lies 1.16 Å beyond the sheet's outer plane of atoms, with 3 S at 2.50, 2.71 and 2.86 Å and 2 Zr at 2.96 and 3.10 Å."}], "run_times": ["r²SCAN+rVV10 single point in our DFT code (36 atoms): 11 s on 4 vCPUs (AMD EPYC).", "r²SCAN+rVV10 rough relaxations of the search, up to eight in turn, in our DFT code, 19 runs (37 atoms): 42 to 6,208 s each on 4 vCPUs (AMD EPYC, Intel Xeon).", "relaxations with a learned potential, and not DFT (37 atoms): 6 s on one shared H100.", "relaxations with the learned potential PET-MAD, and not DFT (37 atoms): 58 s on 16 vCPUs (Intel Xeon).", "r²SCAN+rVV10 single point in our DFT code, 6 runs (108 to 109 atoms): 29 to 127 s each on 16 vCPUs (AMD EPYC, Intel Xeon).", "r²SCAN+rVV10 relaxation in our DFT code, 14 runs (109 atoms): 101 to 477 s each on 16 vCPUs (AMD EPYC, AMD EPYC 9755, Intel Xeon).", "HSE06 single point in our DFT code (108 atoms): 15 s on one H200.", "HSE06 relaxation in our DFT code, 13 runs (109 atoms): 12 to 30 s each on one H100.", "HSE06 search for a lower electronic state in our DFT code, 4 runs (109 atoms): 26 to 60 s each on one H100.", "r²SCAN+rVV10 search for a lower electronic state in our DFT code, 4 runs (109 atoms): 152 to 454 s each on 16 vCPUs (AMD EPYC, Intel Xeon).", "screened hybrid single point in our DFT code (108 atoms): 24 s on one H100.", "screened hybrid single point with a search for a lower electronic state in our DFT code, 4 runs (109 atoms): 43 to 90 s each on one H100.", "rev-vdW-DF2 single point in our DFT code (108 atoms): 21 s on 16 vCPUs (AMD EPYC).", "rev-vdW-DF2 relaxation with a search for a lower electronic state in our DFT code, 4 runs (109 atoms): 145 to 163 s each on 16 vCPUs (AMD EPYC, Intel Xeon).", "r²SCAN+rVV10 spin–orbit single point in our DFT code (108 atoms): 16 s on one H200.", "r²SCAN+rVV10 spin–orbit single point with a search for a lower electronic state in our DFT code, 4 runs (109 atoms): 17 to 32 s each on one H100."]}